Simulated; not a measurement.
{"formula": "Ba2YMnS5", "space_group": "Cmc2_1", "property": "a calculation that gave no result", "of": {"calculation": "the electrons' response", "settings": {"functional": "hse06"}}, "method": {"name": "the electrons' response in HSE06, for the crystal as relaxed in r²SCAN+rVV10", "program": "dft"}, "notes": ["The remaining notes are on the crystal's structure and ground state.", "r²SCAN+rVV10 can choose the wrong magnetic order, or give one to a crystal that really has none."], "caution": "The crystal's structure or ground state is in some doubt; see the notes after the results.", "structure": {"cell": {"a": 4.165, "b": 17.641, "c": 12.661}, "sites": [["Ba", "4a", 0, 0.1226, 0], ["Ba", "4a", 0, 0.1282, 0.3543], ["Y", "4a", 0, 0.1974, 0.6644], ["Mn", "4a", 0, 0.4459, 0.2566], ["S", "4a", 0, 0.0326, 0.6814], ["S", "4a", 0, 0.3078, 0.0262], ["S", "4a", 0, 0.3172, 0.3136], ["S", "4a", 0, 0.3448, 0.6761], ["S", "4a", 0, 0.5005, 0.4137]], "relaxed_in": "r²SCAN+rVV10", "starting_structure": "a calculated one from the Alexandria database"}, "ground_state": {"method": "r²SCAN+rVV10", "program": "dft", "energy_above_hull_meV_per_atom": 57, "magnetic_order": "antiferromagnetic"}, "notes_on_the_results": {"notes": ["It was stopped before it finished.", "The remaining notes are on the crystal's structure and ground state.", "Against the structure on which the magnetic orders were first compared, the lowest one's relaxation shifts atoms by up to 0.10 Å.", "Calculated moments can open a gap as narrow as this crystal's in one that is really a metal, as r²SCAN's do in TaSe₂, though a real gap may also be wider."]}, "run_times": {"this_calculation": ["HSE06 single point (36 atoms, 12 k-points, spin-polarised): 2.8 min on 16 vCPUs (Intel Xeon).", "HSE06 DFPT permittivity and Born charges with their ground state, unfinished (36 atoms, 12 k-points, spin-polarised): 10 h on 32 vCPUs (Intel Xeon).", "Together these used 321 vCPU-hours."]}}